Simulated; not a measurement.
{"formula": "CaAl2Cl8", "space_group": "I4_1/acd", "property": "lattice thermal conductivity", "of": {"temperature_K": 300}, "method": {"name": "harmonic phonons by finite displacements in r²SCAN+rVV10", "program": "Our DFT code for the forces and phonopy 4.13 for the interpolation, with our own scripts for the force constants and sums", "known_error": "In our tests of r²SCAN, 11 of 136 crystals with a measured structure had an imaginary mode, and in 7 crystals whose lowest mode was at 20i to 73i cm⁻¹, VASP's lay within 9 cm⁻¹ of it."}, "notes": ["Wavevectors q are in the reciprocal axes of the conventional cell.", "The remaining notes are on the crystal's structure and ground state.", "A real form can lie above another if it is made at high pressure or temperature. DFT can also misrank two forms, as r²SCAN puts rutile above anatase, and hcp Co above bcc.", "The gap of a halide in r²SCAN+rVV10 is typically 25 to 35% too narrow, by our tests."], "caution": "Some of these results are doubtful; see the notes after them.", "values": {"conductivity_W_per_m_K": null}, "structure": {"origin_choice": 2, "cell": {"a": 11.279, "c": 19.433}, "sites": [["Ca", "8a", 0, 0.25, 0.375], ["Al", "16e", 0.0248, 0, 0.25], ["Cl", "32g", 0.0866, 0.0288, 0.8386], ["Cl", "32g", 0.0913, 0.1228, 0.0066]], "relaxed_in": "r²SCAN+rVV10", "starting_structure": "a calculated one from the Materials Project"}, "ground_state": {"method": "r²SCAN+rVV10", "program": "our DFT code", "energy_above_hull_meV_per_atom": 9, "magnetic_order": "none"}, "notes_on_the_results": {"notes": ["No conductivity was calculated, since the Boltzmann equation needs every phonon to be real.", "There are imaginary modes at 1 of the 3 wavevectors that were calculated. The lowest calculated mode is 13i cm⁻¹ at the zone-boundary point q = (0, 0, 1). It has 90% of its kinetic energy on Cl. Cl moves furthest. So the crystal would probably distort at 0 K, unless zero-point motion prevents it. Heat can make such a structure stable, which harmonic phonons can't show.", "The remaining notes are on the crystal's structure and ground state.", "Another structure of this formula, one built by analogy with a form of SrAl₂Cl₈, in space group P2/c, lies 7 meV per atom below the crystal."]}, "run_times": {"this_property": ["Our DFT code, r²SCAN+rVV10 single point (44 atoms, 2×2×2 k-mesh): 32 s on 4 vCPUs (AMD EPYC).", "Our DFT code, r²SCAN+rVV10 single point, 44 runs: from 12 s (44 atoms, 2×2×2 k-mesh) to 34 s (88 atoms, 4 k-points) on 16 vCPUs, summing to 16 min.", "Our DFT code, r²SCAN DFPT permittivity and Born charges with their ground state (44 atoms, 2×2×2 k-mesh, further k-points of its own for the field's response): 37 s on 16 vCPUs (AMD EPYC).", "phonopy, phonon spectrum and thermal properties from given force constants (44 atoms): 16 s on 4 vCPUs (Intel Xeon).", "phonopy, phonon density of states from given force constants (44 atoms): 2 s on 4 vCPUs (Intel Xeon).", "Together these used 4.5 vCPU-hours."]}}